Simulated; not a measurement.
{"material": "amorphous SiO₂/largely crystalline HfO₂ with an oxide layer of 75% Pm and 25% Mg", "family": "dipole layers between amorphous silica and largely crystalline hafnia", "design": {"dopant": "Pm", "codopant": "Mg", "share": 25}, "added_cations_1e14_per_cm2": {"Mg": 1.81, "Pm": 5.44}, "method": "Learned potentials made this structure. NEP89 quenched the two films, and PET-MAD relaxed them, and then, with every mass set to 25 u, melted the middle of the stack at 5000 K, held it at 3200 K for 4.5 ps, cooled it to 1400 K in 9 ps and then to 100 K, and relaxed it. r²SCAN in our DFT code at 500 eV (PAW, Γ point, dipole correction) then relaxed it for up to 12 steps, towards 0.12 eV/Å. Atoms tagged 0 stayed where the potentials put them, and those tagged 2 moved as one body. The undoped stacks' and crystalline oxides' values were calculated beforehand in our DFT code, with the same PAW files. A threshold shift is the vacuum step of a blank, which is the same stack with a layer of HfO₂, less this stack's. The learned potential is poor for open 4f shells, so it melted La in place of Pm, and only the DFT relaxation tells the two apart. There Pm is trivalent, with its 4f electrons held in the core, so their levels are left out of the gap.", "check_against_measurements": "This method missed its check: for six elements, differences between mean shifts were 0.32 V off, where 0.25 was allowed and predicting no change gives 0.44. That supports a large change's direction, and not its size. The other quantities are unchecked. No measured shift was compared for Pm.", "limits": "There is no silicon channel, gate metal or fixed charge, and the layer was put at the interface by hand. The potentials have no explicit long-range electrostatics. PET-MAD's energies favour large dipoles more than r²SCAN's do, so it probably exaggerates differences between layers. The slab's free faces can set its gap. The melt's height is fixed by an assumed volume for each oxide, which the added thickness mostly repeats.", "note": "This is one small glass. Its step scatters from glass to glass by 0.6 to 1.2 V, depending on the layer, so only the mean of many is a prediction. A state's shares are as our DFT code divides it among the atoms, and another division would give other shares.", "caution": "Some of these results are doubtful; see the notes after them.", "zero_of_the_shifts": "The blank only adds HfO₂ to HfO₂, which should shift nothing, yet its vacuum step lies 0.26 ± 0.05 V from that of the stack with no layer, for an unknown cause. So the zero of these shifts is unsure by about that much, and those from the blank were mostly more negative than the measured ones.", "threshold_shift_of_all_cells_V": {"mean": -0.619, "standard_error": 0.078, "cells": 128, "mean_from_the_stack_with_no_layer": -0.355}, "r2SCAN": {"vacuum_step_hafnia_less_silica_eV": -0.377, "slab_gap_eV": 3.948, "highest_filled_state_shares": {"O": 0.94, "Si": 0.0, "Hf": 0.04, "Pm": 0.01, "Mg": 0.01}, "lowest_empty_state_shares": {"O": 0.46, "Si": 0.02, "Hf": 0.46, "Pm": 0.05, "Mg": 0.01}, "threshold_shift_V": -1.249, "largest_force_left_eV_per_angstrom": 0.299, "dopants": {"Mg": {"effective_coordination_number": 3.49, "oxygen_bond_angstrom": 1.925, "share_of_its_oxygens_on_Si": 0.43, "share_of_its_oxygens_on_Hf": 0.29}, "Pm": {"effective_coordination_number": 5.22, "oxygen_bond_angstrom": 2.342, "share_of_its_oxygens_on_Si": 0.73, "share_of_its_oxygens_on_Hf": 0.41}}, "Si_O_Si_bridges": 39, "oxygens_on_one_Si": 18, "O_O_bonds": 0}, "structure_from_the_learned_potentials": {"cell_angstrom": [10.5, 10.5, 29.0], "elements": "O Si O O O O O O O O O O O Si Si Si O O Si Si O O O O Si Si O Si Si O Si O Si O O O O Si O Si Si O O O Si O O O O O Si O O O O O O O Si O Si O Si O O Si Si Si Si O O O O Hf O O O Hf O O O Hf O O Hf O O Hf Hf O O Hf O O O O Hf O O O O Hf Hf O Hf O Hf Hf O Hf O O O Hf O O Hf O O Hf O O O Hf Hf O Hf O O O O Hf Hf O O Hf O O O O O Hf O O O Pm Pm O Mg O O O Pm Pm O Pm O O O Mg O O Pm", "tags": "1001100011101111001100100000111001101100011111010110100111100001110011001211212221112211222111111221212222212112122211212211211122122112211122211111111111111111111", "positions_angstrom": [[4.088, 1.867, 16.206], [8.002, 7.991, 5.991], [7.133, 3.147, 7.361], [7.971, 6.54, 9.44], [0.843, 5.041, 10.369], [8.863, 3.274, 5.454], [6.727, 7.056, 5.604], [1.797, 2.548, 8.44], [1.389, 3.798, 12.707], [4.701, 4.748, 15.688], [0.719, 3.482, 16.263], [3.029, 1.208, 6.526], [3.596, 7.31, 16.607], [7.048, 0.766, 10.723], [9.918, 10.063, 10.631], [0.307, 1.94, 16.066], [7.755, 9.486, 5.329], [6.931, 1.698, 5.105], [4.824, 5.199, 11.406], [6.217, 4.824, 16.144], [6.109, 5.636, 7.737], [7.339, 0.576, 7.465], [0.128, 2.617, 10.524], [2.779, 5.827, 8.342], [5.842, 5.8, 6.15], [6.678, 1.872, 8.232], [9.803, 2.257, 7.909], [6.895, 0.259, 5.906], [5.019, 9.182, 9.377], [9.588, 1.731, 15.002], [0.308, 3.909, 11.491], [10.271, 7.116, 8.122], [10.006, 3.238, 6.591], [7.153, 5.924, 15.339], [9.409, 4.074, 12.347], [5.298, 10.439, 5.908], [5.982, 5.243, 10.289], [3.159, 0.808, 15.402], [10.113, 4.796, 7.037], [2.876, 5.554, 6.742], [8.895, 7.682, 8.78], [7.021, 2.082, 9.773], [3.644, 9.793, 15.72], [6.269, 10.098, 9.896], [7.048, 7.562, 15.017], [8.276, 8.103, 14.054], [8.03, 8.326, 7.575], [3.42, 4.752, 10.682], [1.516, 6.285, 6.157], [8.604, 0.474, 10.981], [3.406, 7.87, 11.506], [4.183, 9.732, 8.074], [6.425, 1.078, 12.166], [0.881, 2.665, 5.942], [4.234, 6.1, 6.019], [9.286, 8.693, 9.963], [1.546, 1.031, 15.513], [4.083, 9.136, 10.699], [2.288, 5.656, 9.918], [3.01, 3.944, 6.549], [10.464, 6.344, 6.698], [6.355, 4.455, 5.334], [4.367, 0.51, 7.112], [0.006, 9.595, 12.024], [0.313, 0.344, 9.49], [6.395, 6.293, 9.157], [2.219, 2.569, 6.861], [7.271, 3.165, 5.749], [0.397, 1.938, 9.095], [5.56, 7.686, 9.153], [9.401, 7.14, 5.692], [5.075, 1.674, 8.014], [5.602, 10.242, 17.789], [9.19, 10.094, 23.468], [3.994, 9.848, 19.825], [0.398, 4.74, 20.064], [5.689, 8.63, 22.074], [9.194, 5.847, 19.795], [2.189, 0.853, 21.887], [2.19, 3.378, 22.076], [7.44, 0.887, 23.843], [7.467, 8.512, 18.51], [2.163, 10.067, 18.047], [4.55, 6.752, 11.857], [7.438, 7.511, 22.364], [3.938, 6.138, 23.835], [5.552, 7.706, 18.595], [6.063, 1.36, 16.665], [2.19, 10.095, 23.469], [3.941, 8.946, 23.895], [9.188, 0.847, 21.884], [5.506, 0.726, 19.752], [0.599, 2.069, 20.037], [9.226, 4.239, 18.234], [3.981, 5.853, 20.088], [7.477, 7.279, 20.226], [7.395, 3.314, 18.595], [3.94, 0.888, 23.839], [2.19, 8.628, 22.077], [0.419, 8.541, 16.39], [5.69, 6.104, 21.882], [2.04, 5.979, 19.788], [3.939, 2.263, 22.368], [9.189, 3.373, 22.079], [5.69, 4.847, 23.464], [7.436, 3.697, 23.894], [3.938, 7.514, 22.366], [0.56, 3.459, 18.468], [7.438, 8.945, 23.891], [3.862, 8.853, 17.801], [3.791, 1.862, 20.246], [0.441, 3.694, 23.894], [7.422, 4.74, 20.072], [5.69, 10.096, 23.468], [9.191, 8.624, 22.076], [0.437, 6.136, 23.844], [9.125, 0.685, 19.484], [6.307, 5.044, 17.787], [9.193, 6.097, 21.883], [2.226, 0.525, 19.822], [2.184, 6.102, 21.885], [3.94, 3.697, 23.894], [2.176, 5.389, 14.982], [0.453, 8.579, 18.461], [0.439, 7.508, 22.369], [5.201, 4.218, 12.612], [5.857, 6.029, 19.687], [6.893, 3.337, 15.874], [0.44, 8.944, 23.895], [7.439, 6.138, 23.835], [7.63, 2.086, 20.217], [2.189, 4.846, 23.467], [7.438, 2.26, 22.369], [2.297, 7.654, 18.739], [2.166, 4.687, 18.2], [0.44, 2.259, 22.368], [5.689, 3.38, 22.073], [0.343, 7.259, 20.234], [6.801, 0.687, 14.891], [7.376, 10.061, 19.832], [5.692, 0.854, 21.887], [9.19, 4.845, 23.468], [0.437, 0.885, 23.839], [7.933, 1.518, 17.706], [5.608, 2.354, 18.446], [5.078, 9.9, 13.392], [2.151, 7.814, 14.87], [5.655, 7.98, 14.386], [9.675, 8.013, 12.678], [0.035, 1.544, 17.633], [9.169, 7.232, 18.334], [0.342, 10.021, 19.919], [7.713, 2.458, 13.638], [3.407, 3.622, 13.95], [0.339, 6.909, 13.618], [9.162, 9.795, 15.675], [3.039, 8.592, 12.872], [2.305, 7.166, 10.559], [3.554, 1.133, 13.846], [3.186, 5.421, 16.687], [7.368, 8.369, 16.419], [9.14, 9.724, 18.028], [10.48, 4.957, 14.423]]}, "structure_after_r2SCAN": {"cell_angstrom": [10.5, 10.5, 29.0], "elements": "O Si O O O O O O O O O O O Si Si Si O O Si Si O O O O Si Si O Si Si O Si O Si O O O O Si O Si Si O O O Si O O O O O Si O O O O O O O Si O Si O Si O O Si Si Si Si O O O O Hf O O O Hf O O O Hf O O Hf O O Hf Hf O O Hf O O O O Hf O O O O Hf Hf O Hf O Hf Hf O Hf O O O Hf O O Hf O O Hf O O O Hf Hf O Hf O O O O Hf Hf O O Hf O O O O O Hf O O O Pm Pm O Mg O O O Pm Pm O Pm O O O Mg O O Pm", "tags": "1001100011101111001100100000111001101100011111010110100111100001110011001211212221112211222111111221212222212112122211212211211122122112211122211111111111111111111", "positions_angstrom": [[3.392, 2.524, 15.772], [8.002, 7.991, 5.991], [7.133, 3.147, 7.361], [7.949, 6.558, 9.444], [0.745, 5.121, 10.176], [8.863, 3.274, 5.454], [6.727, 7.056, 5.604], [1.797, 2.548, 8.44], [1.104, 4.087, 12.577], [4.222, 5.338, 15.337], [0.107, 4.026, 16.021], [3.029, 1.208, 6.526], [3.006, 7.868, 16.218], [7.007, 0.786, 10.689], [9.914, 10.116, 10.61], [-0.342, 2.485, 15.835], [7.755, 9.486, 5.329], [6.931, 1.698, 5.105], [4.739, 5.265, 11.399], [5.732, 5.469, 15.8], [6.109, 5.636, 7.737], [7.339, 0.576, 7.465], [0.06, 2.68, 10.482], [2.779, 5.827, 8.342], [5.842, 5.8, 6.15], [6.678, 1.872, 8.232], [9.803, 2.257, 7.909], [6.895, 0.259, 5.906], [5.018, 9.194, 9.378], [8.942, 2.255, 14.767], [0.085, 4.075, 11.315], [10.271, 7.116, 8.122], [10.006, 3.238, 6.591], [6.643, 6.584, 15.008], [9.148, 4.348, 12.035], [5.298, 10.439, 5.908], [5.912, 5.292, 10.303], [2.481, 1.363, 15.041], [10.113, 4.796, 7.037], [2.876, 5.554, 6.742], [8.895, 7.682, 8.78], [7.039, 2.116, 9.752], [3.006, 10.358, 15.339], [6.267, 10.123, 9.82], [6.564, 8.204, 14.655], [7.803, 8.751, 13.716], [8.03, 8.326, 7.575], [3.319, 4.79, 10.724], [1.516, 6.285, 6.157], [8.544, 0.444, 10.922], [3.339, 7.94, 11.5], [4.183, 9.732, 8.074], [6.253, 1.158, 12.036], [0.881, 2.665, 5.942], [4.234, 6.1, 6.019], [9.298, 8.685, 9.986], [0.876, 1.577, 15.236], [4.092, 9.185, 10.709], [2.23, 5.707, 9.887], [3.01, 3.944, 6.549], [10.464, 6.344, 6.698], [6.355, 4.455, 5.334], [4.367, 0.51, 7.112], [-0.039, 9.709, 12.033], [0.321, 0.376, 9.479], [6.374, 6.309, 9.156], [2.219, 2.569, 6.861], [7.271, 3.165, 5.749], [0.391, 1.965, 9.093], [5.532, 7.691, 9.151], [9.401, 7.14, 5.692], [5.075, 1.674, 8.014], [4.924, 10.912, 17.408], [8.626, 10.649, 23.107], [3.417, 10.413, 19.464], [-0.125, 5.387, 19.732], [5.125, 9.186, 21.713], [8.628, 6.426, 19.442], [1.625, 1.409, 21.527], [1.626, 3.934, 21.715], [6.876, 1.443, 23.482], [6.941, 9.118, 18.104], [1.609, 10.712, 17.666], [4.43, 6.784, 11.908], [6.874, 8.067, 22.003], [3.374, 6.693, 23.474], [5.038, 8.338, 18.117], [5.414, 2.025, 16.369], [1.626, 10.651, 23.108], [3.377, 9.501, 23.534], [8.624, 1.403, 21.524], [4.904, 1.304, 19.391], [0.062, 2.681, 19.733], [8.682, 4.812, 17.982], [3.412, 7.039, 19.862], [6.905, 7.893, 19.838], [6.808, 3.945, 18.274], [3.376, 1.443, 23.478], [1.626, 9.184, 21.716], [-0.1, 9.167, 15.974], [5.126, 6.66, 21.522], [1.501, 6.676, 19.44], [3.375, 2.818, 22.008], [8.625, 3.929, 21.718], [5.126, 5.402, 23.104], [6.872, 4.253, 23.533], [3.374, 8.07, 22.005], [0.05, 4.074, 18.213], [6.874, 9.501, 23.53], [3.264, 9.435, 17.387], [3.21, 2.436, 19.88], [-0.123, 4.25, 23.533], [6.812, 5.382, 19.731], [5.126, 10.652, 23.107], [8.627, 9.18, 21.715], [-0.127, 6.691, 23.483], [8.545, 1.308, 19.073], [5.748, 5.697, 17.444], [8.629, 6.653, 21.522], [1.659, 1.08, 19.473], [1.62, 6.658, 21.524], [3.376, 4.252, 23.533], [1.742, 5.821, 14.648], [-0.149, 9.196, 18.053], [-0.125, 8.064, 22.008], [5.122, 4.266, 12.606], [5.278, 6.734, 19.332], [6.411, 3.984, 15.558], [-0.124, 9.5, 23.535], [6.875, 6.694, 23.474], [7.078, 2.697, 19.857], [1.625, 5.402, 23.106], [6.874, 2.816, 22.008], [1.66, 8.27, 18.259], [1.711, 5.291, 17.94], [-0.124, 2.815, 22.007], [5.125, 3.935, 21.713], [-0.212, 7.869, 19.859], [5.989, 1.354, 14.572], [6.8, 10.667, 19.399], [5.128, 1.409, 21.526], [8.626, 5.401, 23.107], [-0.127, 1.441, 23.479], [7.276, 2.131, 17.349], [4.988, 3.029, 18.127], [4.469, 10.487, 13.159], [1.513, 8.229, 14.534], [5.192, 8.627, 14.011], [9.193, 8.31, 12.448], [-0.606, 2.138, 17.405], [8.622, 7.826, 17.966], [-0.25, 10.621, 19.521], [7.031, 2.964, 13.416], [3.057, 4.063, 13.791], [-0.302, 7.233, 13.548], [8.662, 10.331, 15.278], [2.765, 8.752, 12.721], [2.288, 7.219, 10.498], [2.868, 1.668, 13.481], [2.697, 5.974, 16.357], [6.874, 9.047, 16.031], [8.58, 10.35, 17.587], [10.163, 5.196, 14.059]]}, "notes_on_the_results": {"known_limit": "Where our DFT code holds a lanthanide's 4f shell in the core, it uses pslibrary's PAW files with an added f projector. That projector was set by agreement with VASP, so a repeat in VASP isn't wholly independent. "}, "run_times": ["melt and quench of 2 cells with the learned potential PET-MAD, 64 runs (163 atoms): 2,687 to 6,973 s each on 4 vCPUs (AMD EPYC, Intel Xeon).", "r²SCAN relaxation in our DFT code, 128 runs (163 atoms): 160 to 1,145 s each on 16 vCPUs (AMD EPYC, Intel Xeon).", "HSE06 single point in our DFT code, 4 runs (163 atoms): 549 to 961 s each on 16 vCPUs (AMD EPYC, Intel Xeon)."]}